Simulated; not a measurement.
{"formula": "K2HgUCl6", "space_group": "R3", "property": "magnetic ground state among collinear orders", "method": {"name": "r²SCAN+U (U = 1 eV on uranium)", "program": "dft", "known_error": "On oxides and halides of Ce and uranium we have tested it on only two measured magnets, which are too few to give its error."}, "notes": ["The moments are spins alone, and a site's is that within a sphere whose radius is about 0.4 of its atom's shortest bond.", "The values with spin–orbit coupling rest on a further run, with no atom moved and the spins started along c. All the others leave it out. A small change in an actinide's spin doesn't show that the coupling matters little.", "The moments on uranium are the spins alone, without the orbital moment, which opposes the spin and is usually as large or larger. The real moments on uranium, and their order, may be quite different, or they may vanish.", "In our tests on UO₂, CeO₂ and CeF₃, the gap in r²SCAN+U was about 1 to 3 eV too narrow (against the measured gaps in Chen and Kaltsoyannis, J. Phys. Chem. C 126, 11426, 2022; Lukens et al., Chemical Science, 2023; and Itoh et al., Journal of Luminescence, 2009)."], "caution": "Some of these results are doubtful; see the notes after them.", "values": {"magnetic_order": "ferromagnetic", "kind_of_order_is_decided_in_this_method": false, "net_moment_μB_per_formula_unit": 2.0, "magnetisation_T": 0.062, "site_moments_μB": {"U": 1.86}, "with_spin_orbit": {"sizes_of_spin_moments_μB": {"U": 1.75}, "net_spin_moment_μB_per_formula_unit": 1.89}, "without_it_on_the_same_k_points": {"sizes_of_spin_moments_μB": {"U": 1.86}, "net_spin_moment_μB_per_formula_unit": 2.0}}, "structure": {"cell": {"a": 7.692, "c": 22.03}, "sites": [["K", "3a", 0, 0, 0], ["K", "3a", 0, 0, 0.4712], ["Hg", "3a", 0, 0, 0.1692], ["U", "3a", 0, 0, 0.6573], ["Cl", "9b", 0.0375, 0.611, 0.2513], ["Cl", "9b", 0.0643, 0.3661, 0.3906]], "relaxed_in": "r²SCAN+U (U = 1 eV on uranium)", "starting_structure": "a calculated one from the Alexandria database"}, "ground_state": {"method": "r²SCAN+U", "program": "dft", "energy_above_hull_meV_per_atom": 55}, "notes_on_the_results": {"notes": ["The magnetic order is undecided, since the lowest states are too close to rank with confidence. One of them has opposed spins and no net moment, and the values are for another. The spins lie 7.6 Å or more apart and hardly couple, so they would be paramagnetic at all but the lowest temperatures.", "This is the lowest state found from nine collinear starts. With the full k-points, and relaxed only where that promised a gain, the best other state, in which the share of U–U pairs that are opposed is none at 7.60 Å, none at 7.72 Å and all at 8.54 Å, lies within 0.1 meV per U of it.", "An order of the f orbitals strains the crystal by up to 1.4% and shifts atoms by up to 0.07 Å, which is averaged out in the structure that is given. Before that averaging, U has 6 Cl at 2.62 to 2.66 Å.", "The electrons with a U may settle in several states, and this is the lowest that a search found in this cell. The orbitals with a U have less symmetry than the starting structure, and the atoms were free to follow. An order of f orbitals can distort a crystal far more here than it really does. A run that starts from free atoms' orbitals, with high parallel spins, ends instead in a metal. That lies 46 meV per atom above the lowest state that a search of the orbitals finds, with both on a starting guess that a learned potential had relaxed and DFT hadn't."]}}